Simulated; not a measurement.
{"formula": "Na3Ce2YS6", "space_group": "C2/m", "property": "magnetic ground state among collinear orders", "method": {"name": "r²SCAN", "program": "dft", "known_error": "On compounds of Ce, Yb and the actinides in our tests, it told rightly whether a magnet has a net moment or is an antiferromagnet in 29 of 41, and gave moments to 30 of 43 that have no magnetic order. Its competing phases and elements may have used any of our builds. Put on one zero, their energies agreed within 0.13 meV per atom in nine of ten, but about one magnetic run in fifty ended in another state."}, "notes": ["The moments are spins alone, and a site's is that within a sphere whose radius is about 0.4 of its atom's shortest bond.", "r²SCAN leaves the 4f electron of trivalent Ce at the Fermi level, which can make an insulator a metal. A partly filled 4f shell has several states in r²SCAN, and a calculation can end in one that is up to 0.1 eV per atom above the lowest.", "Beside the open 4f shell of trivalent Ce, Eu or Yb, the gap in r²SCAN usually opens at the 4f levels, and was 4 to 8 times too narrow in our tests on five oxides.", "The moment on Ce is the spin alone, without the orbital moment, which opposes the spin and is usually larger."], "caution": "Some of these results are doubtful; see the notes after them.", "values": {"magnetic_order": "ferromagnetic", "kind_of_order_is_decided_in_this_method": false, "net_moment_μB_per_formula_unit": 2.0, "magnetisation_T": 0.08, "site_moments_μB": {"Ce": 0.99}}, "structure": {"cell": {"a": 7.11, "b": 12.321, "c": 7.033, "beta": 109.72}, "sites": [["Na", "2a", 0, 0, 0], ["Na", "4g", 0, 0.3337, 0], ["Ce", "4h", 0, 0.1666, 0.5], ["Y", "2d", 0, 0.5, 0.5], ["S", "4i", 0.2536, 0, 0.7314], ["S", "8j", 0.2396, 0.3381, 0.7332]], "relaxed_in": "r²SCAN", "starting_structure": "a calculated one from the Alexandria database"}, "ground_state": {"method": "r²SCAN", "program": "dft", "energy_above_hull_meV_per_atom": 4}, "notes_on_the_results": {"notes": ["The lowest orders that were compared lie within 1 meV per magnetic atom of each other, so in this method the crystal would order only below about 10 K, if at all, unless other pairs of spins couple more strongly.", "The magnetic order is undecided, since the lowest states are too close to rank with confidence. One of them has opposed spins and no net moment, and the values are for another.", "This is the lowest state found from 13 collinear starts. With the full k-points, and relaxed only where that promised a gain, the best other state, in which the share of Ce–Ce pairs that are opposed is all at 4.11 Å and half at 7.03 Å, lies within 0.1 meV per Ce of it. The gap depends on the order: in r²SCAN and on the same k-points, another state, with opposed spins and no net moment, has a gap that is 0.11 eV wider."]}}